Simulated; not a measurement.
{"formula": "Gd3Sc5O12", "space_group": "Ia-3d", "property": "barrier to an ion's migration", "of": {"ion": "Gd", "charge": 3, "mechanism": "vacancy", "path": "the easiest"}, "method": {"name": "r²SCAN in a supercell, on paths from nudged elastic bands in the learned potential PET-OMat", "program": "The DFT code, with UPET 0.3.1 and ASE 3.30 for the paths", "known_error": ""}, "notes": ["The barrier is the least energy, above the lowest form of one isolated vacancy, at which the hops that were found join into an endless path. The energy to make the vacancy, its binding to other defects, and zero-point motion are left out.", "The potential's own figures and the size corrections come from structures that the learned potential PET-OMat relaxed and DFT didn't. The potential was trained on PBE, and has no notion of charge.", "Each energy has its own size correction, for the strain between the defect and its periodic copies, which the potential finds in a cell of 320 atoms. By a sum over point charges, the charge's interaction with its copies makes the barrier too high by about 1.7 eV divided by the static permittivity, which wasn't calculated.", "The search follows a limited number of forms and hops, and can miss a lower path.", "Fixed settings of the search for hops, unless a run says otherwise: BFGS relaxes the defect's forms to 0.015 eV/Å or for 150 steps, whichever comes first. Each hop is first relaxed halfway along, in up to 5 of the roomiest ways past the atoms in between. Only hops that may bear on a barrier, and a few more, get a band, by one of those ways. Another way gets one only if its middle lies below that band's top, so a lower way can be missed. A band starts with 5 to 9 images between its ends, and has springs of 1 eV/Å² and the improved tangent. FIRE moves it to 0.3 eV/Å or for 25 steps, and then, with its top image climbing and looser limits for the others, to 0.04 eV/Å or for 80 steps. A band that passes a resting place is split there. A top image that hasn't settled is then moved on its own, by BFGS. A hop is given up if its ends relax to other places, if over 0.12 eV/Å is left on its top image, or if an atom jumps over 2.2 Å between images. In a larger cell BFGS relaxes each form and saddle to 0.01 eV/Å or for 110 steps, with a saddle kept from moving along its unstable mode, or along its band if none is found. It counts as lost there if its fastest atom's distance to one of its 4 nearest neighbours changes by over 0.3 Å. Any band still running 120 minutes into the search is stopped, and so is any relaxation at 180 minutes.", "Fixed settings of the denser bands in PET-OMat: up to 12 hops that still have no saddle, and may decide the easiest path or the barrier that was asked for, get such bands from two starts, and keep the lower. Those have 7 to 35 images between their ends, whatever number the run has set, and springs of 5 eV/Å². FIRE moves them whole for up to 250 steps, and only then do their top images climb, by BFGS. They are given up 220 minutes into the search, and in this potential the search's other two limits on time are 180 minutes longer than usual.", "Fixed settings of DFT's correction of a hop: it takes up to 10 quasi-Newton steps, which start from the potential's force constants and move no atom over 0.2 Å. They end once the next is predicted to change the energy by under 0.02 eV, or 0.06 after the last that is allowed, and that change is added. A saddle whose first forces reach 0.15 eV/Å (rms) is also tested by a step off it, if any step is left.", "The remaining notes are on the crystal's structure and ground state.", "The gap in r²SCAN is typically 20 to 30% too narrow, by our tests.", "r²SCAN can choose the wrong magnetic order, or give one to a crystal that really has none."], "caution": "Some of these results are doubtful; see the notes after them.", "structure": {"cell": {"a": 12.865}, "sites": [["Gd", "24c", 0.125, 0, 0.25], ["Sc", "16a", 0, 0, 0], ["Sc", "24d", 0.375, 0, 0.25], ["O", "96h", 0.0248, 0.059, 0.6516]], "relaxed_in": "r²SCAN", "starting_structure": "a calculated one from the Alexandria database"}, "values": {"barrier_eV": 2.71, "path_crosses_the_crystal": "in all three directions", "hops_calculated_in_DFT": [{"between": "two Gd sites", "length_Å": 3.94, "direction": "along ⟨211⟩", "saddle_above_the_lowest_form_eV": 2.71}], "neighbours_of_the_moving_ion": {"at_the_limiting_saddle": "4 O at 2.15 to 2.27 Å, 2 more O at 2.72 to 2.79 Å and 3 Sc at 3.08 to 3.41 Å", "nearest_other_atom_there": "Gd at 3.21 Å", "nearest_O_there_had_they_not_moved": "1.79 to 2.16 Å", "nearest_O_when_it_is_on_its_lattice_site": "8 at 2.43 to 2.50 Å"}, "size_correction_in_the_barrier_eV": 0.19, "by_the_learned_potential_alone": {"barrier_eV": 2.13, "energies_along_the_limiting_hop_without_size_correction_eV": [0.0, 0.14, 1.03, 1.93, 1.67, 1.94, 0.91, 0.05, 0.0], "limiting_hop_bows_by_Å": 0.6}}, "ground_state": {"method": "r²SCAN", "program": "dft", "energy_above_hull_meV_per_atom": 91, "magnetic_order": "antiferromagnetic", "kind_of_order_is_decided_in_this_method": false}, "notes_on_the_results": {"notes": ["The supercell has 80 atoms and repeats every 11.1 Å, with the crystal's lattice held. The vacancy is made by removing Gd³⁺, against a uniform background charge, so no polaron goes with it. A real vacancy may take a lower charge than that.", "In the potential, and before any correction for the cell's size, the limiting hop has a resting place on the way, 0.27 eV below the saddle.", "The supercell's net moment is 7.0 μB with the vacancy at rest, and 7.0 at the saddle, where the moving Gd has 6.8. Each was started from one pattern of spins, and other states of the spins or orbitals, which weren't searched, could shift the barrier. Hops that differ only in the spins of their two sites count as one, so another of them may be lower.", "On the potential's vacancy and saddle, r²SCAN found forces of 0.72 eV/Å (rms). Relaxing them in r²SCAN moved atoms by up to 0.46 Å. That took 1 step for the vacancy and 4 steps for the saddle.", "For such a defect a potential can be much farther from DFT than for a simple ion in a salt. To the potential this lattice is squeezed, with a mean pressure of 3.0 GPa, which can shift its own values. PET-OMat takes no spins as input, and learned mostly from parallel ones.", "In the supercell the potential has 1.94 eV for the saddle that limits its own easiest path, and on the same structures, with no atom moved, a second potential, MACE-MPA-0, has 2.79 eV.", "The remaining notes are on the crystal's structure and ground state.", "The magnetic order is undecided, since the lowest states are too close to rank with confidence.", "The gap depends on the order: in r²SCAN and on the same k-points, another state, with a net moment of 7.0 μB per formula unit, has a gap that is 0.07 eV narrower."]}, "run_times": {"this_property": ["The learned potential PET-OMat, relaxations and nudged elastic bands for a vacancy's hops, then single points of the smaller cell in MACE-MPA-0 (79 atoms, at least 1 path, minima and saddles relaxed again with 319 atoms): 5.8 min on 16 vCPUs (Intel Xeon).", "The learned potential PET-OMat, finite-difference Hessian to precondition DFT's steps, 2 runs (79 atoms): 76 to 77 s each on 4 vCPUs (AMD EPYC).", "r²SCAN single point, 8 runs (79 atoms, 1 k-point, spin-polarised, charged cell): 34 s to 1.7 min each on 4 vCPUs, summing to 7.4 min.", "Together these used 2.2 vCPU-hours."]}}